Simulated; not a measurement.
{"formula": "CsRb2IrCl6", "space_group": "Pmmn", "property": "Bader charges", "method": {"name": "r²SCAN+rVV10, with Bader's analysis of the density", "program": "our DFT code", "known_error": "In our tests on over 100 crystals, our DFT code's and VASP's mean charges of an element differed by 0.01 e in the median, and by about 0.3 e at most, in perchlorates, where our DFT code's match a calculation with all the electrons."}, "notes": ["A Bader charge is not an oxidation state: in a salt it's usually smaller, and in an alloy it also counts how the atoms share the space.", "Our own script averages the atoms' charges, and gives any maximum of the density on a bond between two like atoms of a non-metal or metalloid to those atoms.", "The values leave out spin–orbit coupling.", "The remaining notes are on the crystal's structure and ground state.", "In our tests on compounds of Rh, Ir, Pd, Pt or Au with oxygen or a halogen, the gap in r²SCAN+rVV10 was typically 30 to 50% narrower than HSE06's, which may itself be too wide.", "With spin–orbit coupling a gap in r²SCAN+rVV10 is usually too narrow, so it needn't be nearer the real one than the gap without."], "structure": {"origin_choice": 2, "cell": {"a": 6.991, "b": 10.688, "c": 8.973}, "sites": [["Cs", "2a", 0.25, 0.25, 0.1671], ["Rb", "4e", 0.25, 0.0385, 0.6683], ["Ir", "2b", 0.25, 0.75, 0.3233], ["Cl", "4e", 0.25, 0.53, 0.3197], ["Cl", "4f", 0.5124, 0.25, 0.8621], ["Cl", "4f", 0.5171, 0.25, 0.4852]], "relaxed_in": "r²SCAN+rVV10", "starting_structure": "a calculated one from the Alexandria database"}, "values": {"mean_charges_e": {"Cs": 0.88, "Rb": 0.87, "Ir": 1.06, "Cl": -0.61}, "mean_basin_volumes_Å3": {"Cs": 37.2, "Rb": 27.8, "Ir": 14.8, "Cl": 30.5}}, "ground_state": {"method": "r²SCAN+rVV10", "program": "our DFT code", "energy_above_hull_meV_per_atom": 53, "magnetic_order": "none"}, "notes_on_the_results": {"notes": ["The basins leave out 13% of the cell, where the density is under 0.001 electrons per bohr³."]}, "run_times": {"this_property": ["Our DFT code, r²SCAN+rVV10 single point with Bader charges (20 atoms, 72 k-points): 11 s on 16 vCPUs (AMD EPYC)."]}}